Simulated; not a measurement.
{"title": "In(CH₃)₃(g) + H* → In(CH₃)₂* + CH₄(g), at a surface P atom on H-covered GaP(001)-2×2", "sort": "exchange with a surface group", "process": "epitaxy on GaP from the vapour, or its doping, pretreatment or contamination", "equation": "In(CH₃)₃(g) + H* → In(CH₃)₂* + CH₄(g)", "surface": "H-covered GaP(001)-2×2: rows of P dimers. One atom of each dimer bears H. The site is a surface P atom. In the equation, * marks a group on the surface.", "molecules": ["trimethylindium"], "series": [{"series": "exchange with a surface group, as the crystal changes (reaction: In(CH₃)₃(g) + H* → In(CH₃)₂* + CH₄(g); face: (001)-2×2; cover of the other sites: H; at a surface P atom)", "what_changes": "the crystal", "here": "GaP"}, {"series": "exchange with a surface group, as the reaction changes (crystal: GaP; face: (001)-2×2; cover of the other sites: H; at a surface P atom)", "what_changes": "the reaction", "here": "In(CH₃)₃(g) + H* → In(CH₃)₂* + CH₄(g)"}], "method": {"slab": "The slab has 7 atomic layers, and was built at the bulk's r²SCAN+rVV10 lattice constants. Its lowest two layers are held, as is the underside's ending of H on three dangling bonds in four. The top's reconstruction and cover were chosen, and weren't tested against others. For this record DFT relaxed all but the 28 held atoms of the slab's 72 (Ga₂₄P₃₂H₁₆), in a periodic cell of 10.87 by 10.87 Å at 90° (1.18 nm²) that is 27.5 Å high.", "dft": "Plane-wave PAW DFT in our DFT code, with a cutoff of 510 eV (around which the plane waves fade out), a 2×2 mesh of k-points shifted from Γ by 0.5 and 0.5 of a step, Gaussian smearing of 0.02 eV and a dipole correction. Each gas is one molecule in a box, at the same cutoff. Structures were converged on r²SCAN+rVV10's own forces, to 0.03 eV/Å unless a doubt says otherwise, by our optimiser, in which a learned potential only chooses the next point. Each energy is then a single point with a search for lower electronic states, magnetic ones included. The values in HSE06-D3(BJ), rev-vdW-DF2, RPBE and ωB97M-V are such single points on r²SCAN+rVV10's structures, and not those methods' own minima or saddles. RPBE has no dispersion term, so can put a state that dispersion binds, as it does a large adsorbed molecule, far too high. The values on a finer k-mesh are single points on the same structures. VASP 6.6.1 repeated r²SCAN+rVV10's single points, with its own PAW datasets and a cutoff of 600 eV.", "search": "Paths were searched with the potential PET-MAD (PET-MAD-S 1.6, learned from r²SCAN without spin), with D3(BJ) added. From 1 choice of reacting atoms it relaxed 134 poses with the bonds half made, tried to climb from 17 of them to saddles, and drove the bonds from 10 other starts, and found 11 paths, repeats included. 2 of the lowest paths were then tried in DFT. The record gives one that runs downhill from the gas if there is one, and otherwise the lowest, preferring those without side reactions. Each saddle has a negative curvature in DFT, and was followed down on both sides. A lower path, or another reaction altogether, may exist. Any barrier between the gas and the path's start wasn't searched for in DFT.", "zero_point_terms": "They are harmonic, from the vibrations of 18 atoms at and around the reacting bonds, with all the others held. Each is for r²SCAN+rVV10's own states, and needn't suit a method whose value is between others.", "warnings": "The optimiser's points go through the program's interface for dynamics, which can warn of a trajectory's energy whenever the search jumps to an unrelated structure. A real change of electronic state at a given structure shows against its single point, and is then listed as a doubt."}, "known_errors": ["This sort of step hasn't been checked against measurements. Where 17 of our saddles' energies from the gas were set against experiments, mostly for small molecules on silicon and metals, r²SCAN+rVV10 was off by 0.38 eV on average (70% of their mean size), and too low in 16. On the same structures the error was 0.30 eV (55%) in rev-vdW-DF2, 0.28 eV (51%) in RPBE.", "In 94 random steps of this kind, a second search with two to four times the tries found a path more than 0.1 eV lower, or one with no barrier, in 6, where barriers averaged 1.0 eV. Six slower ones hadn't ended, and neither search can find a mechanism that wasn't among its routes.", "On our structures, mostly of non-metals, VASP's single points repeated 133 of r²SCAN+rVV10's barriers to 0.008 eV on average (1% of their mean size), and 159 reaction energies to 0.012 eV (1%). A finer k-mesh moved such values by under 0.01 eV on average (under 1%), and by 0.17 eV at most.", "Energies are electronic ones, extrapolated to no smearing, with no zero-point, thermal or entropy terms and no spin–orbit coupling. They hold for this slab and coverage, and the slab's size wasn't varied for this case."], "reacting_bonds": {"site_and_mechanism": "the molecule's C atom bonds to the surface group's H atom, and the rest of the molecule stays on the surface", "bonds_to_form": ["C74–H71"], "bonds_to_break": ["In73–C74", "P4–H71"], "pairs_that_the_search_drew_together": ["In73–P4"]}, "outcome": "One saddle was found on the path.", "values": [{"quantity": "barrier", "definition": "The energy of the saddle less that of the path's start.", "eV": {"r²SCAN+rVV10": 0.79, "HSE06-D3(BJ)": 0.87, "rev-vdW-DF2": 0.77, "RPBE": 0.53, "ωB97M-V": 1.13, "r²SCAN+rVV10 on a finer k-mesh": 0.79, "r²SCAN+rVV10 in VASP": 0.79}, "agreement": "The slab's 4 methods with dispersion span 0.36 eV, or 46% of r²SCAN+rVV10's value.", "zero_point_term_to_add_eV": {"r²SCAN+rVV10": -0.05}}, {"quantity": "saddle's energy from the gas", "definition": "The energy of the saddle less that of the reactants apart. It's negative where the saddle lies below the gas's level.", "eV": {"r²SCAN+rVV10": -0.16, "HSE06-D3(BJ)": -0.27, "rev-vdW-DF2": -0.06, "RPBE": 0.64, "ωB97M-V": 0.14, "r²SCAN+rVV10 on a finer k-mesh": -0.16, "r²SCAN+rVV10 in VASP": -0.17}, "agreement": "The slab's 4 methods with dispersion disagree on the sign, and span 0.41 eV, or 256% of r²SCAN+rVV10's value. RPBE, without dispersion, has the opposite sign to r²SCAN+rVV10.", "zero_point_term_to_add_eV": {"r²SCAN+rVV10": -0.02}}, {"quantity": "reverse barrier", "definition": "The energy of the saddle less that of the path's end.", "eV": {"r²SCAN+rVV10": 1.69, "HSE06-D3(BJ)": 1.75, "rev-vdW-DF2": 1.66, "RPBE": 1.58, "ωB97M-V": 1.91, "r²SCAN+rVV10 on a finer k-mesh": 1.69, "r²SCAN+rVV10 in VASP": 1.69}, "agreement": "The slab's 4 methods with dispersion span 0.25 eV, or 15% of r²SCAN+rVV10's value.", "zero_point_term_to_add_eV": {"r²SCAN+rVV10": -0.14}}, {"quantity": "largest rise", "definition": "Each method's own largest rise from one state to a later one, between the reactants and the products, among the states that it calculated. In r²SCAN+rVV10 it's from the path's start to the saddle.", "eV": {"r²SCAN+rVV10": 0.79, "HSE06-D3(BJ)": 0.87, "rev-vdW-DF2": 0.77, "RPBE": 0.64, "ωB97M-V": 1.13, "r²SCAN+rVV10 on a finer k-mesh": 0.79, "r²SCAN+rVV10 in VASP": 0.79}, "agreement": "The slab's 4 methods with dispersion span 0.36 eV, or 46% of r²SCAN+rVV10's value.", "zero_point_term_to_add_eV": {"r²SCAN+rVV10": -0.05}}, {"quantity": "adsorption energy", "definition": "The energy of the path's start less that of the reactants apart. It's negative where the gas binds, before it reacts. Only places near the reacting sites were searched.", "eV": {"r²SCAN+rVV10": -0.95, "HSE06-D3(BJ)": -1.14, "rev-vdW-DF2": -0.83, "RPBE": 0.11, "ωB97M-V": -0.99, "r²SCAN+rVV10 on a finer k-mesh": -0.95, "r²SCAN+rVV10 in VASP": -0.97}, "agreement": "The slab's 4 methods with dispersion agree on the sign, and span 0.31 eV, or 33% of r²SCAN+rVV10's value. RPBE, without dispersion, has the opposite sign to r²SCAN+rVV10.", "zero_point_term_to_add_eV": {"r²SCAN+rVV10": 0.03}}, {"quantity": "reaction energy", "definition": "The energy of the products apart less that of the reactants apart. It's negative where the step releases energy. The surface after was relaxed from this path's end, and may not be in its lowest form.", "eV": {"r²SCAN+rVV10": -1.66, "HSE06-D3(BJ)": -1.78, "rev-vdW-DF2": -1.54, "RPBE": -1.11, "ωB97M-V": -1.54, "r²SCAN+rVV10 on a finer k-mesh": -1.66, "r²SCAN+rVV10 in VASP": -1.66}, "agreement": "The slab's 4 methods with dispersion agree on the sign, and span 0.24 eV, or 14% of r²SCAN+rVV10's value. RPBE, without dispersion, has the same sign as r²SCAN+rVV10.", "zero_point_term_to_add_eV": {"r²SCAN+rVV10": 0.08}}, {"quantity": "reaction energy to the lowest product found", "definition": "The same equation's energy, to the lowest product of a separate search over sites and conformers, which a learned potential proposed and DFT relaxed. No path to that product was calculated. This case's series take this value. In it P4 is bonded to P5, Ga14, Ga12 and In73; In73 is bonded to C82, C78, P4 and P6. It's the lower of the two in r²SCAN+rVV10, but in RPBE the product of the plain reaction energy lies lower.", "eV": {"r²SCAN+rVV10": -1.74, "HSE06-D3(BJ)": -1.87, "rev-vdW-DF2": -1.63, "RPBE": -1.07, "ωB97M-V": -1.62, "r²SCAN+rVV10 on a finer k-mesh": -1.74, "r²SCAN+rVV10 in VASP": -1.75}, "agreement": "The slab's 4 methods with dispersion agree on the sign, and span 0.25 eV, or 14% of r²SCAN+rVV10's value. RPBE, without dispersion, has the same sign as r²SCAN+rVV10."}, {"quantity": "reaction energy before anything leaves", "definition": "The energy of the path's end less that of the reactants apart.", "eV": {"r²SCAN+rVV10": -1.85, "HSE06-D3(BJ)": -2.02, "rev-vdW-DF2": -1.72, "RPBE": -0.94, "ωB97M-V": -1.77, "r²SCAN+rVV10 on a finer k-mesh": -1.85, "r²SCAN+rVV10 in VASP": -1.86}, "agreement": "The slab's 4 methods with dispersion agree on the sign, and span 0.30 eV, or 16% of r²SCAN+rVV10's value. RPBE, without dispersion, has the same sign as r²SCAN+rVV10.", "zero_point_term_to_add_eV": {"r²SCAN+rVV10": 0.12}}, {"quantity": "desorption energy of what leaves", "definition": "The energy of the products apart less that of the path's end. It includes the surface's relaxation afterwards, and no barrier to it was searched for.", "eV": {"r²SCAN+rVV10": 0.19, "HSE06-D3(BJ)": 0.24, "rev-vdW-DF2": 0.18, "RPBE": -0.18, "ωB97M-V": 0.23, "r²SCAN+rVV10 on a finer k-mesh": 0.19, "r²SCAN+rVV10 in VASP": 0.2}, "agreement": "The slab's 4 methods with dispersion agree on the sign, and span 0.06 eV, or 32% of r²SCAN+rVV10's value. RPBE, without dispersion, has the opposite sign to r²SCAN+rVV10.", "zero_point_term_to_add_eV": {"r²SCAN+rVV10": -0.04}}], "rate_constants": {"about": "log₁₀ of rates in s⁻¹ over one saddle at one site, by harmonic transition-state theory. Each takes its method's energies, and r²SCAN+rVV10's quantum vibrations of the atoms that the zero-point terms cover, with those under 50 cm⁻¹ raised to that. The spread is that of the methods with dispersion. It isn't the whole error, since tunnelling, other paths, anharmonic motion and the other atoms' entropy are left out. None is given where a barrier is too low for the theory, or from a molecule that the method binds by under 3kT. They haven't been checked against measurements, and aren't rates of growth or etching.", "tables": [{"of": "From the gas over the saddle. It's for a free site and an ideal gas at 1 Torr, and holds while adsorbed molecules mostly desorb again. None is given where they would mostly fill the site.", "rates": [{"celsius": 400, "log10_per_second": {"r²SCAN+rVV10": 1.0, "HSE06-D3(BJ)": 1.8, "rev-vdW-DF2": 0.2, "RPBE": -5.0, "ωB97M-V": -1.3}, "spread_in_decades": 3.1}, {"celsius": 550, "log10_per_second": {"r²SCAN+rVV10": 0.9, "HSE06-D3(BJ)": 1.5, "rev-vdW-DF2": 0.2, "RPBE": -4.1, "ωB97M-V": -1.0}, "spread_in_decades": 2.5}, {"celsius": 700, "log10_per_second": {"r²SCAN+rVV10": 0.8, "HSE06-D3(BJ)": 1.4, "rev-vdW-DF2": 0.2, "RPBE": -3.4, "ωB97M-V": -0.8}, "spread_in_decades": 2.2}]}, {"of": "From the path's start over the saddle. The molecule can desorb instead, so this doesn't rank gases by how readily they react.", "rates": [{"celsius": 400, "log10_per_second": {"r²SCAN+rVV10": 6.8, "HSE06-D3(BJ)": 6.3, "rev-vdW-DF2": 7.0, "RPBE": null, "ωB97M-V": 4.3}, "spread_in_decades": 2.7}, {"celsius": 550, "log10_per_second": {"r²SCAN+rVV10": 7.9, "HSE06-D3(BJ)": 7.4, "rev-vdW-DF2": 8.0, "RPBE": null, "ωB97M-V": 5.8}, "spread_in_decades": 2.2}, {"celsius": 700, "log10_per_second": {"r²SCAN+rVV10": 8.6, "HSE06-D3(BJ)": 8.2, "rev-vdW-DF2": 8.7, "RPBE": null, "ωB97M-V": 6.8}, "spread_in_decades": 1.9}]}, {"of": "Backwards from the path's end over the saddle. The molecule can desorb instead, so this doesn't rank gases by how readily they react.", "rates": [{"celsius": 400, "log10_per_second": {"r²SCAN+rVV10": null, "HSE06-D3(BJ)": -1.0, "rev-vdW-DF2": null, "RPBE": null, "ωB97M-V": -2.2}}]}]}, "states": {"about": "All of these are r²SCAN+rVV10's, unless a key names another method. An atom's number is its place in the cell, and a bonded neighbour is any atom within about 1.3 times the sum of the covalent radii, which at a saddle can be a mere contact. Energies count from the surface before the step, with any arriving gas far away. An imaginary wavenumber is from DFT's curvature along a direction that the optimiser's model gave, so its size is a lower limit. Stiff vibrations are the harmonic ones above 1300 cm⁻¹, of the atoms around the reacting bonds alone. Bader's charges are left out where their basins were doubtful, and on a slab with covalent bonds between like atoms, where their signs can mislead. Löwdin's are on another scale, and are too positive by the electrons that their orbitals miss, as their mean shows. A slab's gap and edges are those of the whole thin slab at its k-points, surface states and underside included, so they aren't the material's own. Those points omit Γ, so they can overstate even the slab's gap, and serve only to compare states. Where a molecule has no bound empty level, its LUMO is a state of its box. The dipole is the whole cell's, and is positive where its positive end is on top.", "in_order": [{"state": "the surface before the step", "is": "a minimum", "lengths_Å": {"P4–H71": 1.41}, "stiff_vibrations_per_cm": [2400], "bonded_neighbours_Å": {"P4": "H71 1.41, P5 2.24, Ga14 2.42, Ga12 2.42", "H71": "P4 1.41"}, "loewdin_charges_e": {"P4": 0.18, "H71": 0.06, "mean of all atoms": 0.03}, "gap_eV": {"r²SCAN+rVV10": 1.9, "HSE06-D3(BJ)": 2.47}, "band_edges_from_the_vacuum_eV": {"r²SCAN+rVV10": {"highest_filled": -5.06, "lowest_empty": -3.16}, "HSE06-D3(BJ)": {"highest_filled": -5.36, "lowest_empty": -2.89}}, "dipole_e_Å": -0.25}, {"state": "the arriving gas", "is": "a molecule of InC₃H₉", "lengths_Å": {"In73–C74": 2.17}, "bonded_neighbours_Å": {"In73": "C82 2.17, C78 2.17, C74 2.17", "C74": "H76 1.09, H77 1.09, H75 1.09, In73 2.17"}, "loewdin_charges_e": {"In73": 1.01, "C74": -0.81, "mean of all atoms": 0.03}, "homo_lumo_gap_eV": {"r²SCAN+rVV10": 4.76, "HSE06-D3(BJ)": 5.4}}, {"state": "the path's start", "is": "a minimum", "energy_eV": -0.95, "lengths_Å": {"C74–H71": 3.52, "In73–C74": 2.17, "P4–H71": 1.41, "In73–P4": 4.43}, "bonded_neighbours_Å": {"P4": "H71 1.41, P5 2.23, Ga14 2.43, Ga12 2.43", "H71": "P4 1.41", "In73": "C74 2.17, C82 2.20, C78 2.20, P5 2.76", "C74": "H77 1.09, H75 1.09, H76 1.09, In73 2.17"}, "loewdin_charges_e": {"P4": 0.17, "H71": 0.07, "In73": 0.77, "C74": -0.79, "mean of all atoms": 0.03}, "gap_eV": {"r²SCAN+rVV10": 1.9, "HSE06-D3(BJ)": 2.47}, "dipole_e_Å": -0.46, "other_bonds_since_the_reactants": "P5–In73 formed"}, {"state": "the saddle", "is": "a saddle", "energy_eV": -0.16, "lengths_Å": {"C74–H71": 1.53, "In73–C74": 2.36, "P4–H71": 1.64, "In73–P4": 3.54}, "angles_deg": {"In73–C74–H71": 75, "P4–H71–C74": 172}, "imaginary_wavenumber_per_cm": 926, "bonded_neighbours_Å": {"P4": "H71 1.64, P5 2.23, Ga12 2.40, Ga14 2.40", "H71": "P4 1.64", "In73": "C82 2.17, C78 2.17, C74 2.36, P5 2.68", "C74": "H76 1.09, H77 1.09, H75 1.10, In73 2.36"}, "loewdin_charges_e": {"P4": 0.02, "H71": 0.14, "In73": 0.82, "C74": -0.78, "mean of all atoms": 0.03}, "gap_eV": {"r²SCAN+rVV10": 1.89, "HSE06-D3(BJ)": 2.46}, "dipole_e_Å": -0.23, "other_bonds_since_the_reactants": "P5–In73 formed"}, {"state": "the path's end", "is": "a minimum", "energy_eV": -1.85, "lengths_Å": {"C74–H71": 1.09, "In73–C74": 4.3, "P4–H71": 4.01, "In73–P4": 2.64}, "bonded_neighbours_Å": {"P4": "P5 2.28, Ga14 2.40, Ga12 2.40, In73 2.64", "H71": "C74 1.09", "In73": "C82 2.16, C78 2.16, P4 2.64, P5 2.69", "C74": "H77 1.09, H75 1.09, H76 1.09, H71 1.09"}, "loewdin_charges_e": {"P4": -0.07, "H71": 0.17, "In73": 0.73, "C74": -0.63, "mean of all atoms": 0.03}, "gap_eV": {"r²SCAN+rVV10": 1.9, "HSE06-D3(BJ)": 2.46}, "dipole_e_Å": -0.04, "other_bonds_since_the_reactants": "P5–In73 formed"}, {"state": "the surface after the step", "is": "a minimum", "lengths_Å": {"In73–P4": 2.65}, "bonded_neighbours_Å": {"P4": "P5 2.28, Ga14 2.40, Ga12 2.40, In73 2.65", "In73": "C82 2.16, C78 2.16, P4 2.65, P5 2.69"}, "loewdin_charges_e": {"P4": -0.07, "In73": 0.73, "mean of all atoms": 0.03}, "gap_eV": {"r²SCAN+rVV10": 1.9, "HSE06-D3(BJ)": 2.46}, "band_edges_from_the_vacuum_eV": {"r²SCAN+rVV10": {"highest_filled": -4.77, "lowest_empty": -2.87}, "HSE06-D3(BJ)": {"highest_filled": -5.08, "lowest_empty": -2.62}}, "dipole_e_Å": -0.06, "other_bonds_since_the_reactants": "P5–In73 formed"}, {"state": "the leaving gas", "is": "a molecule of CH₄", "lengths_Å": {"C74–H71": 1.09}, "bonded_neighbours_Å": {"H71": "C74 1.09", "C74": "H76 1.09, H71 1.09, H75 1.09, H77 1.09"}, "loewdin_charges_e": {"H71": 0.21, "C74": -0.65, "mean of all atoms": 0.04}, "homo_lumo_gap_eV": {"r²SCAN+rVV10": 9.74, "HSE06-D3(BJ)": 10.18}}]}, "structures": {"about": "Positions in Å of the reacting groups and the atoms that hold them, with the vacuum along +z. The slab is periodic in its plane, so two bonded atoms may be printed a cell apart. The minima and saddles are r²SCAN+rVV10's.", "the path's start": "P4 6.22 4.74 14.85; P5 4.64 6.32 15.03; Ga12 5.26 2.81 13.74; Ga14 8.14 5.71 13.73; H71 6.49 4.48 16.22; In73 3.65 7.28 17.42; C74 4.77 6.07 18.84; H75 4.43 6.26 19.86; H76 4.63 5.01 18.63; H77 5.84 6.30 18.80; C78 1.55 6.80 16.98; H79 0.88 7.55 17.41; H80 1.37 6.78 15.90; H81 1.27 5.83 17.39; C82 4.17 9.38 17.04; H83 4.21 9.58 15.96; H84 3.42 10.04 17.47; H85 5.14 9.65 17.47", "the saddle": "P4 6.27 4.69 14.95; P5 4.69 6.27 15.00; Ga12 5.30 2.85 13.75; Ga14 8.10 5.67 13.75; H71 6.18 4.65 16.59; In73 4.65 6.25 17.68; C74 6.08 4.41 18.10; H75 5.76 4.66 19.13; H76 5.75 3.39 17.93; H77 7.17 4.46 18.12; C78 2.68 5.56 18.28; H79 2.46 5.87 19.30; H80 1.91 5.97 17.62; H81 2.63 4.47 18.23; C82 5.72 8.01 18.34; H83 5.33 8.90 17.86; H84 5.62 8.13 19.42; H85 6.78 7.91 18.10", "the path's end": "P4 6.27 4.68 15.00; P5 4.66 6.30 15.02; Ga12 5.31 2.86 13.76; Ga14 8.08 5.66 13.77; H71 10.10 4.46 16.17; In73 5.51 5.42 17.42; C74 9.61 4.17 17.10; H75 9.39 5.07 17.67; H76 8.69 3.65 16.87; H77 10.27 3.51 17.66; C78 4.02 4.14 18.30; H79 4.34 3.84 19.29; H80 3.09 4.70 18.39; H81 3.85 3.26 17.68; C82 6.84 6.87 18.31; H83 6.28 7.78 18.53; H84 7.24 6.47 19.24; H85 7.67 7.10 17.64"}, "run_times": ["relaxations with the learned potential PET-MAD and D3(BJ) (72 atoms): 20 s on 8 vCPUs (AMD EPYC).", "search for the step's paths with the learned potential PET-MAD and D3(BJ), 2 runs (85 atoms): 641 to 997 s each on 16 vCPUs (AMD EPYC, Intel Xeon).", "r²SCAN+rVV10 relaxation in our DFT code, with the learned potential PET-MAD choosing the steps, 10 runs (72 to 85 atoms): 38 to 205 s each on 16 vCPUs (AMD EPYC, Intel Xeon).", "r²SCAN+rVV10 single point in our DFT code, with a search for lower electronic states, 15 runs (72 to 85 atoms): 93 to 575 s each on 16 vCPUs (AMD EPYC, Intel Xeon).", "r²SCAN+rVV10 relaxation of a molecule in our DFT code, with the learned potential PET-MAD choosing the steps, 2 runs (5 to 13 atoms): 17 to 41 s each on 8 vCPUs (AMD EPYC, Intel Xeon).", "r²SCAN+rVV10 single point of a molecule in our DFT code, with a search for lower electronic states, 4 runs (5 to 13 atoms): 26 to 55 s each on 8 vCPUs (AMD EPYC, Intel Xeon).", "r²SCAN+rVV10 search for saddles and their ends in our DFT code, with the learned potential PET-MAD choosing the steps (85 atoms): 1,003 s on 16 vCPUs (Intel Xeon).", "search for the lowest product with the learned potential PET-MAD and D3(BJ), 2 runs (85 atoms): 170 to 181 s each on 16 vCPUs (AMD EPYC).", "rev-vdW-DF2 single point in our DFT code, with a search for lower electronic states, 2 runs (72 to 80 atoms): 54 to 89 s each on 16 vCPUs (AMD EPYC).", "RPBE single point in our DFT code, with a search for lower electronic states, 2 runs (72 to 80 atoms): 57 to 109 s each on 16 vCPUs (AMD EPYC, Intel Xeon).", "HSE06-D3(BJ) single point in our DFT code, with a search for lower electronic states (80 atoms): 19 s on one H100.", "ωB97M-V single point in our DFT code, with a search for lower electronic states (80 atoms): 44 s on one H100.", "rev-vdW-DF2 single point of a molecule in our DFT code, with a search for lower electronic states, 2 runs (5 to 13 atoms): 21 to 35 s each on 8 vCPUs (AMD EPYC, Intel Xeon).", "RPBE single point of a molecule in our DFT code, with a search for lower electronic states, 2 runs (5 to 13 atoms): 12 to 23 s each on 8 vCPUs (AMD EPYC, Intel Xeon).", "HSE06-D3(BJ) single point of a molecule in our DFT code, with a search for lower electronic states, 2 runs (5 to 13 atoms): 28 to 40 s each on 8 vCPUs (AMD EPYC, Intel Xeon).", "ωB97M-V single point of a molecule in our DFT code, with a search for lower electronic states, 2 runs (5 to 13 atoms): 71 to 106 s each on 8 vCPUs (AMD EPYC, Intel Xeon).", "HSE06-D3(BJ) single point in our DFT code, with a search for lower electronic states (72 atoms): 16 s on one H200.", "ωB97M-V single point in our DFT code, with a search for lower electronic states (72 atoms): 36 s on one H200.", "rev-vdW-DF2 single points on 4 structures in our DFT code, with a search for lower electronic states (85 atoms): 267 s on 16 vCPUs (AMD EPYC).", "RPBE single points on 4 structures in our DFT code, with a search for lower electronic states (85 atoms): 197 s on 16 vCPUs (AMD EPYC).", "HSE06-D3(BJ) single points on 4 structures in our DFT code, with a search for lower electronic states (85 atoms): 3,655 s on 16 vCPUs (Intel Xeon).", "ωB97M-V single points on 4 structures in our DFT code, with a search for lower electronic states (85 atoms): 12,794 s on 16 vCPUs (Intel Xeon).", "r²SCAN+rVV10 single points on 4 structures in our DFT code, with a search for lower electronic states (85 atoms): 1,342 s on 16 vCPUs (Intel Xeon).", "r²SCAN+rVV10 force constants by finite differences in our DFT code, 5 runs (72 to 85 atoms): 282 to 3,627 s each on 16 vCPUs (AMD EPYC, Intel Xeon).", "r²SCAN+rVV10 force constants by finite differences in our DFT code, 2 runs (5 to 13 atoms): 193 to 400 s each on 8 vCPUs (AMD EPYC, Intel Xeon)."]}